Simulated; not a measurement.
{"formula": "Tl2SrMgCl6", "space_group": "R-3", "property": "electric field gradients and quadrupole couplings", "method": {"name": "r²SCAN+rVV10", "program": "dft", "known_error": "In our tests on 74 crystals, 83 quadrupole couplings of various elements lay typically 10% from the measured ones, and within 25% four times in five, though small ones can be far off."}, "notes": ["The gradients are for atoms at rest. Vzz is the tensor's principal value of largest size. A coupling is the size of eQVzz/h, for the isotope's tabulated quadrupole moment Q (Stone, IAEA, INDC(NDS)-0833, 2021).", "Spin–orbit coupling is left out, which can move the gradients at and beside Tl. In our tests it moved some heavy elements' by next to nothing, and Bi's in Bi₂Se₃ by over half.", "We haven't compared a gradient at Tl with measurement, so the known error doesn't cover it.", "The remaining notes are on the crystal's structure and ground state.", "Without spin–orbit coupling, the gap in r²SCAN+rVV10 of a halide of Tl or Pb is typically about 10% too narrow.", "With spin–orbit coupling a gap in r²SCAN+rVV10 is usually too narrow, so it needn't be nearer the real one than the gap without."], "values": {"sites": {"Tl": {"Vzz_1e21_V_per_m2": 4.25, "asymmetry": 0.0}, "Sr": {"Vzz_1e21_V_per_m2": 3.28, "asymmetry": 0.0, "isotope": "87Sr", "quadrupole_coupling_size_MHz": 24.2, "highest_NQR_line_MHz": 4.03}, "Mg": {"Vzz_1e21_V_per_m2": 0.077, "asymmetry": 0.0, "isotope": "25Mg", "quadrupole_coupling_size_MHz": 0.37, "highest_NQR_line_MHz": 0.111}, "Cl": {"Vzz_1e21_V_per_m2": 4.05, "asymmetry": 0.12, "Vzz_axis": "towards a neighbouring Mg", "isotope": "35Cl", "quadrupole_coupling_size_MHz": 8.0, "highest_NQR_line_MHz": 4.01}}}, "structure": {"cell": {"a": 7.505, "c": 17.266}, "sites": [["Tl", "6c", 0, 0, 0.2644], ["Sr", "3a", 0, 0, 0], ["Mg", "3b", 0, 0, 0.5], ["Cl", "18f", 0.032, 0.4393, 0.2493]], "relaxed_in": "r²SCAN+rVV10", "starting_structure": "a calculated one from the Alexandria database"}, "ground_state": {"method": "r²SCAN+rVV10", "program": "dft", "energy_above_hull_meV_per_atom": 42, "magnetic_order": "none"}, "notes_on_the_results": {"notes": ["Among the atoms of Cl, Vzz lies along 3 different directions.", "By Löwdin's projections, Cl's p orbital along the axis of Vzz holds 1.84 electrons, and the two across it 1.87 each on average. These counts move charge from anions to cations, so they compare only between sites with like neighbours, and to about 0.03 electron. In our tests an imbalance of under 0.2 electron followed the gradient poorly."]}, "run_times": {"this_property": ["r²SCAN+rVV10 single point with electric field gradients (10 atoms, 5×5×5 k-mesh): 13 s on 4 vCPUs (Intel Xeon).", "r²SCAN+rVV10 single point (10 atoms, 5×5×5 k-mesh): 17 s on 4 vCPUs (Intel Xeon).", "Together these used 2.0 vCPU-minutes."]}}